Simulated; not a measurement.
{"formula": "Sn(NH2)2F2", "space_group": "C2/m", "property": "band gap", "method": {"name": "HSE06, without phonons or spin–orbit coupling, but for the values that name the coupling", "program": "dft", "known_error": "In our tests on ten ionic halides to which it gave 4 to 6 eV, HSE06 was 1.1 to 2.6 eV narrower than the measured band gap."}, "notes": ["The change that spin–orbit coupling makes to the gap is from HSE06 made self-consistent with it.", "Coordinates of k are in the reciprocal axes of the conventional cell."], "values": {"band_gap_eV": 4.73, "gap_type": "indirect", "valence_top_at": "zone-boundary point k = (1, 0, 0)", "conduction_bottom_at": "Γ", "least_direct_gap_eV": 4.81, "least_direct_gap_at": "Γ", "band_gap_with_spin_orbit_eV": 4.73, "least_direct_gap_with_spin_orbit_eV": 4.81}, "structure": {"cell": {"a": 10.676, "b": 3.265, "c": 4.974, "beta": 107.35}, "sites": [["Sn", "2a", 0, 0, 0], ["N", "4i", 0.3891, 0, 0.7629], ["H", "4i", 0.294, 0, 0.7696], ["H", "4i", 0.3872, 0, 0.5567], ["F", "4i", 0.1195, 0, 0.7548]], "relaxed_in": "r²SCAN+rVV10", "starting_structure": "a measured one, of the deuterated compound, from the Crystallography Open Database"}, "ground_state": {"method": "r²SCAN+rVV10", "program": "dft", "energy_above_hull_meV_per_atom": 0, "band_gap_eV": 3.75, "band_gap_with_spin_orbit_eV": 3.75, "magnetic_order": "none"}, "run_times": {"this_property": ["HSE06 single point with band energies (9 atoms, 72 k-points, bands at 3 k-points): 8 s on 16 vCPUs (AMD EPYC).", "HSE06 single point (9 atoms, 48 k-points): 6 s on 16 vCPUs (AMD EPYC).", "HSE06+SOC single point (9 atoms, 48 k-points): 13 s on 16 vCPUs (AMD EPYC).", "Together these used 7.2 vCPU-minutes."]}}